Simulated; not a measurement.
{"formula": "Ca3ScNi8", "space_group": "R3m", "property": "magnetic ground state among collinear orders", "method": {"name": "r²SCAN", "program": "dft", "known_error": "On metals of V to Ni other than oxides and halides in our tests, it told rightly whether a magnet has a net moment or is an antiferromagnet in 82 of 96, made strong magnets' net moments 14% too large on average, and gave moments to 13 of 22 that have no magnetic order. Its competing phases and elements may have used any of our builds. Put on one zero, their energies agreed within 0.13 meV per atom in nine of ten, but about one magnetic run in fifty ended in another state."}, "notes": ["The moments are spins alone, and a site's is that within a sphere whose radius is about 0.4 of its atom's shortest bond.", "A label such as Ni1 counts that element's sites, in the structure's order.", "Moments that are too large can reverse the polarisation's sign, as they do in iron.", "In our tests r²SCAN made most magnetic metals' net moments too large, a few by over half. A weak moment can be several times too large, and even a large one may not be real."], "caution": "Some of these results are doubtful; see the notes after them.", "values": {"magnetic_order": "ferromagnetic", "kind_of_order_is_decided_in_this_method": false, "net_moment_μB_per_formula_unit": 1.31, "magnetisation_T": 0.087, "site_moments_μB": {"Sc": -0.06, "Ni1": 0.24, "Ni2": 0.18, "Ni3": 0.2, "Ni4": 0.22}, "spin_polarisation_at_fermi_level_percent": -29, "list_of_orders": [{"order": "parallel spins", "energy_meV_per_magnetic_atom": 0}, {"order": "no moments", "energy_meV_per_magnetic_atom": 3.0}]}, "structure": {"cell": {"a": 4.985, "c": 24.406}, "sites": [["Ca", "3a", 0, 0, 0], ["Ca", "3a", 0, 0, 0.1249], ["Ca", "3a", 0, 0, 0.4989], ["Sc", "3a", 0, 0, 0.6241], ["Ni", "3a", 0, 0, 0.3114], ["Ni", "3a", 0, 0, 0.8119], ["Ni", "9b", 0.1649, 0.8351, 0.8979], ["Ni", "9b", 0.1693, 0.8307, 0.3924]], "relaxed_in": "r²SCAN", "starting_structure": "a calculated one from the Alexandria database"}, "ground_state": {"method": "r²SCAN", "program": "dft", "energy_above_hull_meV_per_atom": 25}, "notes_on_the_results": {"notes": ["By their coarse meshes of k-points, the list's energies can be several meV off.", "The polarisation is averaged over about 0.1 eV, and is negative since it favours the minority spin.", "The magnetic order is undecided, since the lowest states are too close to rank with confidence. One of them has no moments, and the values are for another. DFT often gives a metal weak moments that the real one lacks, so this one's may not be real.", "This is the lowest state found from ten collinear starts. The list's distances and energies, per Ni, are from rougher runs with fewer k-points, on the structure relaxed from parallel spins. With the full k-points, and relaxed only where that promised a gain, the best other state lies 2.0 meV per Ni higher."]}}